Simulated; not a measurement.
{"step": "CH3C(CH2)CH3* → CH3C(CH2)CH2* + H*", "face": "Mo(321)", "about": "Part of a network of reactions for the thermal atomic layer deposition of Mo on itself. The slab was cut from the crystal at rev-vdW-DF2's lattice (a = 3.149 Å), and is 8.2 Å thick, with its lowest 45% of atoms held. It has narrow (110) terraces, between close-packed steps. In rev-vdW-DF2's tests of this slab with Cl, CO and an adatom, a finer k-mesh than the energies' moved an energy of adsorption by up to 0.02 eV (0.9%), a wider cell (where the site was the same) by 0.010 eV (0.5%), and more held layers by 0.007 eV (0.4%), where the percentages are of those energies' mean size.", "method": "Plane-wave PAW DFT in our DFT code. rev-vdW-DF2 made the structures and vibrations, from starts that learned potentials proposed, and r²SCAN+rVV10, optB88-vdW and RPBE are single points on those structures. optB88-vdW is close kin to rev-vdW-DF2, so their agreement shows little, and RPBE has no dispersion, so it binds large fragments too weakly. A star marks what is adsorbed. Each fragment is alone in its cell on a clean face, where a film that grows is crowded and rough. Energies are electronic, with no zero-point energy unless they say so. The slab is Mo66, with its lowest 30 atoms held, in a cell of 1.11 nm² by 25 Å, with a dipole correction. Its k-mesh is 2×2 shifted for structures and 3×3 for energies, which are extrapolated from a Gaussian smearing of 0.2 eV. Each energy had a search for lower electronic states. rev-vdW-DF2's also tested for a magnet, and the other methods have spin only where it found one. Wavenumbers are with the slab held still, so by the reduced mass the stretch of a bond to one of its atoms is too low, by up to about half where that atom is much the lighter. Reactants and products are each at their lowest found, and apart, from runs that aren't among those timed here. Free molecules and solids were relaxed in rev-vdW-DF2 too, in cells and meshes of their own, and each method has one cutoff for them and the slab. Atoms count as bonded within 1.22 times the sum of their covalent radii plus 0.1 Å, and hollows of different stacking aren't told apart.", "search": "The learned potential PET-MAD began 18 scans and 40 guesses with the bonds half made, and refined the lowest, which it also tried at 24 other places. Another learned potential climbed from 32 copies of the lowest tops. DFT tried 4 of the lowest paths, and a lower one may exist. Moves between sites and conformers are taken to be faster than the step. One calculator jumped between all these structures, which is the likely cause of any warning on its trajectory's energy.", "known_errors": ["Against 15 barriers of small molecules on Ru, Rh, Ir and NiAl, derived from measurements (three are those of functionals that match molecular beams, one of them RPBE), the mean absolute error was 0.41 eV (46% of the mean size) in rev-vdW-DF2, 0.50 (55%) in r²SCAN+rVV10, 0.35 (39%) in optB88-vdW and 0.16 (18%) in RPBE. On average rev-vdW-DF2 put the 7 from the gas 0.56 eV (77%) too low, the 5 splittings on the surface 0.29 eV (31%) too low and the 3 recombinations 0.28 eV (22%) too high. In rev-vdW-DF2, 29 differences between them of over 0.2 eV (0.87 on average) were 58% off, and 86% had the right sign. So rev-vdW-DF2 missed our pass mark (0.2 eV and 25%, with differences under 50% off and 85% right in sign). RPBE met it. Trends between faces are barely tested. No measured case had a halogen, a precursor or a large ligand, or was on Mo or a silicide.", "A random 162 steps were searched again on PET-MAD alone, about three times as hard and from another seed. In rev-vdW-DF2 its top was over 0.1 eV lower (about 14% of a typical barrier) in 24, and that much higher in 11. Only 10 of the lower ones were converged saddles that lead to the products, and those were at most 0.5 eV lower.", "As a test of the program alone, VASP made r²SCAN+rVV10 single points on the same structures for 1099 steps of smaller fragments without spin. Its barriers differed from our DFT code's by a mean 0.004 eV (0.6% of their mean size), and by at most 0.03."], "outcome": "The top is a saddle that was converged on DFT's forces, with a negative curvature along its mode. DFT relaxations from its two sides gave the structures before and after it. Those could stop at 0.05 eV/Å, so either may be a shelf and no true minimum.", "top_above_the_reactants_eV": {"rev-vdW-DF2": 0.26, "r²SCAN+rVV10": 0.27, "optB88-vdW": 0.33, "RPBE": 0.45, "range": "0.19 eV, 58% of their mean size (0.07 eV without RPBE)"}, "top_above_the_free_molecule_eV": {"rev-vdW-DF2": -1.42, "r²SCAN+rVV10": -1.68, "optB88-vdW": -1.34, "RPBE": -0.34, "range": "1.34 eV, 112% of their mean size (0.34 eV without RPBE)", "signs": "agree"}, "reaction_energy_eV": {"rev-vdW-DF2": -0.91, "r²SCAN+rVV10": -1.04, "optB88-vdW": -0.86, "RPBE": -0.76, "range": "0.28 eV, 31% of their mean size (0.18 eV without RPBE)", "signs": "agree"}, "rates": {"about": "By transition-state theory, at kT/h over the highest in free energy of the top and the two sides, with no tunnelling, diffusion or count of equivalent paths. Where two fragments meet, a constant is per site, and is to be multiplied by both coverages. The adsorbate's atoms vibrate harmonically on a rigid slab, with imaginary modes and those under 50 cm⁻¹ raised to that, which understates the entropy of what is loosely bound.", "°C": [200, 300, 400], "forward": {"rev-vdW-DF2_zero_point_change_to_the_top_eV": -0.13, "rev-vdW-DF2_prefactor_over_the_top_at_300_°C_per_s": "2.6e+12", "log10_rate_constant_per_s": {"rev-vdW-DF2": [11.0, 11.3, 11.5], "r²SCAN+rVV10": [10.9, 11.2, 11.4], "optB88-vdW": [10.2, 10.6, 10.9], "RPBE": [9.0, 9.6, 10.0], "range": [2.0, 1.7, 1.5], "range_without_RPBE": [0.8, 0.7, 0.6]}}, "backward": {"rev-vdW-DF2_zero_point_change_to_the_top_eV": 0.0, "rev-vdW-DF2_prefactor_over_the_top_at_300_°C_per_s": "7.0e+12", "log10_rate_constant_per_s": {"rev-vdW-DF2": [0.4, 2.6, 4.2], "r²SCAN+rVV10": [-1.1, 1.4, 3.1], "optB88-vdW": [0.1, 2.4, 4.0], "RPBE": [-0.1, 2.2, 3.8], "range": [1.5, 1.2, 1.1], "range_without_RPBE": [1.5, 1.2, 1.1]}}, "from_the_gas": {"about": "Of an ideal gas that is trapped at every collision, and then either leaves or takes this step, on 15 sites a nm².", "collisions_per_site_and_s_at_10_Pa": [11000.0, 9800.0, 9000.0], "log10_chance_per_collision": {"rev-vdW-DF2": [0.0, 0.0, 0.0], "r²SCAN+rVV10": [0.0, 0.0, 0.0], "optB88-vdW": [0.0, 0.0, 0.0], "RPBE": [-0.2, -0.7, -1.1], "range": [0.2, 0.7, 1.1], "range_without_RPBE": [0.0, 0.0, 0.0]}}}, "in_rev-vdW-DF2": {"apart": {"CH3C(CH2)CH3*": "C to 2 Mo; C to 1 Mo", "CH3C(CH2)CH2*": "C to 2 Mo (×2); C to 1 Mo", "H*": "H to 2 Mo"}, "along_the_path": {"before": {"eV_against_the_top_on_the_structures_mesh": -0.14, "parting_C5–H8_Å": 1.16, "bonded": "C to 2 Mo; C to 1 Mo (×2); H to 1 Mo"}, "top": {"eV_against_the_top_on_the_structures_mesh": 0.0, "parting_C5–H8_Å": 1.47, "bonded": "C to 2 Mo; C to 1 Mo (×2); H to 2 Mo"}, "after": {"eV_against_the_top_on_the_structures_mesh": -0.69, "parting_C5–H8_Å": 2.53, "bonded": "C to 2 Mo; C to 1 Mo (×2); H to 3 Mo"}}, "at_the_top": {"bonds_to_the_slab_Å": {"C1–Mo(s)": [2.34, 2.36], "C4–Mo(s)": [2.2], "C5–Mo(s)": [2.43], "H8–Mo(s)": [1.92, 2.07]}, "own_bonds_Å": {"C1–C4": 1.47, "C4–C5": 1.45, "C4–C9": 1.5}, "bader_charge_e": -0.68, "bader_charges_e": {"C1": -0.37, "C4": -0.13, "C5": -0.14, "C9": 0.03}, "work_function_eV": {"clean": 4.45, "with_it": 3.93}, "d_band_centre_of_the_bonded_atoms_when_clean_eV": -0.15, "largest_move_of_a_slab_atom_Å": 0.22, "wavenumbers_cm-1": "877i 66 82 119 194 220 283 362 385 403 522 628 640 780 905 933 984 992 1013 1023 1156 1268 1297 1345 1368 1393 1410 1421 1423 2851 2889 2942 2964 2965 2984 3033", "structure_Å": "C1 0.00 0.00 2.02; H2 -0.46 -0.81 2.61; H3 1.11 -0.01 2.11; C4 -0.55 1.35 2.21; C5 -1.98 1.43 2.43; H6 -2.36 2.42 2.71; H7 -2.47 0.62 2.98; H8 -2.83 1.13 1.26; C9 0.33 2.54 2.45; H10 0.59 2.62 3.52; H11 1.27 2.45 1.88; H12 -0.16 3.48 2.14; Mo(s) 0.66 -1.11 0.05; Mo(s) -1.27 0.76 0.21; Mo(s) -3.36 2.67 -0.02"}}, "notes": ["No barrier was sought between the gas and its adsorbed state."], "run_times": ["a search for a fragment's poses with the learned potential PET-MAD (78 atoms): 341 s on 16 vCPUs (AMD EPYC).", "a search for a step's saddles with the learned potential PET-MAD (78 atoms): 864 s on 16 vCPUs (AMD EPYC).", "rev-vdW-DF2 search for a saddle and its ends in our DFT code, with the learned potential PET-MAD choosing the steps, 2 runs (78 atoms): 1,046 to 1,053 s each on 16 vCPUs (AMD EPYC, Intel Xeon).", "rev-vdW-DF2 relaxation of a slab in our DFT code (66 atoms): 29 s on 16 vCPUs (AMD EPYC).", "rev-vdW-DF2 single point on a slab in our DFT code, with a search for lower electronic states, 3 runs (66 to 78 atoms): 16 to 361 s each on 16 vCPUs (AMD EPYC).", "r²SCAN+rVV10 single point on a slab in our DFT code, with a search for lower electronic states, 2 runs (66 to 78 atoms): 117 to 149 s each on 16 vCPUs (AMD EPYC).", "optB88-vdW single point on a slab in our DFT code, with a search for lower electronic states, 2 runs (66 to 78 atoms): 36 to 67 s each on 16 vCPUs (AMD EPYC).", "RPBE single point on a slab in our DFT code, with a search for lower electronic states, 2 runs (66 to 78 atoms): 34 to 75 s each on 16 vCPUs (AMD EPYC, Intel Xeon).", "searches for saddles and their ends with a learned potential, and not DFT (78 atoms): 21 s on one shared H100.", "rev-vdW-DF2 force constants of an adsorbate by finite differences in our DFT code, 2 runs (78 atoms): 557 to 562 s each on 16 vCPUs (AMD EPYC)."]}